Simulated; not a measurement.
{"property": "binding of a point defect to a dislocation", "host": "SiC", "host_structure": "4H", "dislocation": "threading edge (a-type) dislocation", "burgers_vector": "1/3⟨11-20⟩, 3.08 Å long", "line": "[0001]", "glide_plane": "{1-100}", "form": "a bonding from a further search", "defect": "B in place of Si", "series": ["Substitutes for Si, and its vacancy, at the threading edge (a-type) dislocation in 4H-SiC, by defect", "B in place of Si at the dislocations of 4H-SiC, by dislocation"], "definition": "The defect's energy in the perfect crystal less that at its best place found at the core, each over the same cell without it, so that a positive value means attraction. The defect is defined by the atoms added and removed, and may take any shape. The main value has the Fermi level at the middle of each method's own gap, and on each side the charge that HSE06 makes stable there, among those found. The cores' own bands keep their filling.", "cell": "A periodic cell of 480 atoms, 10.1 Å long along the line, has two straight dislocations of opposite sign. Each lies 14 Å from the nearest other, and the cell was strained to cancel its mean stress, except along the line. One dislocation takes the defect.", "method": "Plane-wave PAW DFT in our DFT code, at 0 K, with no vibrations or spin–orbit coupling. Every run has a cutoff of 330 eV (the middle of its fade, and below the program's default for many elements) and Gaussian smearing of 0.01 eV. r²SCAN relaxed the structures, at its own lattice. The values in HSE06 and a dielectric-dependent r²SCAN hybrid (15.1% exact exchange, which is 1/ε∞ in r²SCAN) are single points on those. Each supercell's energy follows our DFT code's search for lower electronic states, magnetic ones included. The reference is a perfect supercell of 480 atoms with the same length along the line. Forces are under 0.02 eV/Å, at the k-point (¼, ¼, ¼). Charged cells have Kumagai and Oba's correction, with r²SCAN's static permittivity (a mean of 10.0), and the two cells are aligned by the potential at the atoms farthest from the cores. A charge counts only where our own test finds its carriers bound to the defect, and not spread through the cell or along a core. A carrier that only a hybrid's own relaxation would trap is missed.", "search": "At the core the learned potential PET-MAD made 74 relaxations, from unlike sites and from random leaps. At each charge of the main search another learned potential relaxed 54 starts. DFT relaxed 16 structures: the lowest of those and some sites picked for their strain or bonding, and at other charges its own lowest and some with a bond opened. The perfect crystal was searched likewise, with 13 in DFT.", "known_errors": "This kind of calculation missed its small check against measurements. In Si, r²SCAN binds neutral O 44% and neutral B 90% more strongly than measured, and neutral Au 53% more weakly, though measurements average over sites. A weaker check of sites, mostly against images of nitride alloys, passed with 9 of 10: in eight cases in GaN, AlN and diamond (four from one experiment) r²SCAN puts the solute on the observed side of the core, as its size alone would, and in GaN it picks the dislocation that gathers more Al, but not the one that gathers more Mg. Binding energies in other hosts, and the charge levels, are unchecked. In 15 repeats, a cell with 1.8 times the atoms changed r²SCAN's binding by 0.025 eV (3%) on average, and by up to 0.08 eV (20%) for a charged dopant in GaAs. In 5, a longer line changed it by 0.016 eV (1%) on average. In 29 random cases, two searches from different seeds, one twice as wide and neither with exchanges of atoms, gave main values within 0.05 eV in 25. For a vacancy and an interstitial in SiC they differed by 0.6 and 0.7 eV (19 and 66%). In 6 cases the energy at some charge differed by over 0.1 eV, so the other charges and the levels are less sure. On 67 bindings in 14 semiconductors, r²SCAN in VASP differed by 0.024 eV (2%) on average, and at most by 0.18 eV (43%), for Cu in InP. That leaves out five in which VASP ended in another spin state, and those in which it gave no value. In 58 tests of r²SCAN, PBEsol and RPBE on small cells, these settings gave forces within 0.5% of those at 600 eV with the default cores.", "doubts": ["Some of these results are doubtful; see the notes after them."], "charge": {"at_the_core": -1, "in_the_perfect_crystal": -1}, "binding_energy_eV": {"r²SCAN": 2.35, "HSE06": 2.39, "dielectric-dependent r²SCAN hybrid": 2.37}, "by_charge": {"+3": {"r²SCAN at the core": "changes the other dislocation's bonds, probably by passing carriers to it", "r²SCAN in the perfect crystal": "leaves holes in a band"}, "+1": {"r²SCAN at the core": "3 C at 1.55–1.59 Å, 0.0 μB, but not stable while the clean core is neutral, so the core itself may hold these carriers", "r²SCAN in the perfect crystal": "4 C at 1.75–1.82 Å, 0.0 μB"}, "0": {"r²SCAN at the core": "3 C at 1.55–1.57 Å, 1.0 μB", "r²SCAN in the perfect crystal": "4 C at 1.75–1.80 Å, 1.0 μB", "binding_eV": {"r²SCAN": 3.33, "HSE06": 3.6}}, "−1": {"r²SCAN at the core": "3 C at 1.51–1.58 Å, 0.0 μB", "r²SCAN in the perfect crystal": "4 C at 1.76–1.78 Å, 0.0 μB", "binding_eV": {"r²SCAN": 2.35, "HSE06": 2.39}}}, "charge_levels": {"about": "Transitions between the charges that count, in eV above the perfect crystal's valence edge, so with no shallow, hydrogen-like ones. HSE06 has only the charges that r²SCAN makes stable in or near its gap, at the core or in the crystal. The core's are given only within the window in which the clean core stays neutral, as judged by the clean array's bands and by opening or forming a bond to trap two carriers, with like trials of one. Here it's narrowed by a deeper trap, which separate runs found by relaxing a guest's charged form without the guest.", "r²SCAN": {"crystal's_gap": 2.61, "in_the_perfect_crystal": {"0/−1": 0.1}, "window": [0.69, 1.22], "at_the_core": {"0/−1": 1.08}, "binding_eV_with_the_Fermi_level_at_the_window's_ends": [2.74, 2.35]}, "HSE06": {"crystal's_gap": 3.14, "in_the_perfect_crystal": {"0/−1": 0.15}, "window": [0.97, 1.71], "at_the_core": {"0/−1": 1.36}, "binding_eV_with_the_Fermi_level_at_the_window's_ends": [2.78, 2.39]}}, "by_place": {"about": "r²SCAN's binding at each unlike place that it relaxed, with the charge −1 there and in the perfect crystal. The crystal has hexagonal and cubic sites, and the reference is the lower, so a place of the other sort includes their difference.", "columns": ["x from the core's middle (Å)", "y", "the clean site's volume (% over the crystal's)", "nearest atoms", "binding (eV)"], "rows": [[0.4, 2.4, 14.7, "3 C at 1.51–1.58 Å", 2.35], [-2.4, 0.2, 27.3, "3 C at 1.57–1.64 Å", 1.96], [-0.7, 1.2, 11.0, "3 C + 1 Si at 1.64–2.04 Å", 1.49], [1.5, 1.2, 13.6, "3 C + 1 Si at 1.66–2.02 Å", 1.28], [1.3, -1.2, 36.3, "3 C at 1.50–1.77 Å"], [-1.1, 2.8, -9.8, "4 C at 1.60–1.75 Å", 0.78], [-5.7, 8.9, 0.4, "4 C at 1.73–1.78 Å", 0.06, "between the dislocations"]]}, "structures_in_r²SCAN": {"about": "Of the main states. Atoms are given in Å from the guest, with z along the line, and at the core y normal to {1-100}. The crystal's nearest neighbours are 1.89 Å apart. A Löwdin charge depends on its basis, and suits only a comparison of the two places.", "clean_core": {"period_ang": 10.08, "in_10.08_ang_of_line": {"rings_of_3_4_5_or_7_atoms": {"4": 1, "5": 2, "7": 2}, "atoms_without_their_four_usual_neighbours": {"C bonded to 1 C and 3 Si": 2, "C bonded to 3 Si": 3, "Si bonded to 3 C": 3, "Si bonded to 3 C and 1 Si": 2}}, "shortest_and_longest_bonds_ang": {"Si–C": [1.74, 2.07], "Si–Si": [2.21, 2.21], "C–C": [1.63, 1.63]}, "least_and_greatest_bond_angle_deg": [81, 135]}, "at_the_core": {"ang_from_the_core's_middle": 2.5, "side": "the extra half-plane's (compressed)", "clean_site's_Voronoi_volume_percent_over_the_crystal's": 14.7, "clean_site's_neighbours": {"C": 3}, "electron's_potential_energy_at_the_clean_site_over_the_far_atoms'_eV": 0.05, "nearest_atoms": "3 C at 1.51–1.58 Å", "ang_off_its_site": 0.37, "host_atoms_that_moved_over_0.3_bonds": 2, "Lowdin_charge_e": 0.08, "moment_added_to_the_cell_muB": 0.0, "charge_correction_eV": 0.07, "atoms": ["B 0.00 0.00 0.00", "C 0.00 -0.28 1.48", "C 1.33 0.37 -0.75", "C -1.33 0.40 -0.76", "Si 1.47 2.08 -0.11", "Si -1.49 2.10 -0.11", "Si -2.59 -0.70 -0.10", "Si 2.62 -0.71 -0.10", "Si 1.41 0.35 2.35", "Si -1.40 0.37 2.35", "Si -1.34 0.39 -2.61", "Si 1.36 0.38 -2.61", "C -0.01 2.99 -0.76", "C 1.51 2.11 1.77", "C -1.53 2.13 1.77", "Si 0.11 -3.21 -0.03", "C -1.95 -2.46 -0.69", "C 2.05 -2.47 -0.69", "C -2.75 -0.73 1.78", "C 2.76 -0.74 1.78"]}, "in_the_perfect_crystal": {"nearest_atoms": "4 C at 1.76–1.78 Å", "ang_off_its_site": 0.0, "host_atoms_that_moved_over_0.3_bonds": 0, "Lowdin_charge_e": 0.1, "moment_added_to_the_cell_muB": 0.0, "charge_correction_eV": 0.08, "atoms": ["B 0.00 0.00 0.00", "C 0.00 1.66 -0.59", "C 1.44 -0.83 -0.59", "C -1.44 -0.83 -0.59", "C 0.00 0.00 1.78", "Si 3.02 0.00 0.00", "Si -3.02 0.00 0.00", "Si 1.51 -2.62 0.00", "Si -1.51 -2.62 0.00", "Si 1.51 2.62 0.00", "Si -1.51 2.62 0.00", "Si -1.51 -0.87 -2.47", "Si 1.51 -0.87 -2.47", "Si 0.00 1.75 -2.47", "Si -1.51 -0.87 2.48", "Si 1.51 -0.87 2.49", "Si 0.00 1.74 2.48"]}}, "notes_on_the_results": {"doubts": ["Atoms over two bonds from the defect moved by up to 0.5 Å, so the core has shifted or been rebuilt, and the value holds for one defect in each 10 Å of line.", "In r²SCAN the clean cell would itself take up charge at that Fermi level, so the neutral line isn't the true reference there.", "The cell's two cores are bonded differently, and the defect's has more dangling bonds than the other, so a better rebuilt core would probably bind less."]}, "run_times": ["r²SCAN relaxation of the host alone in the dipole's cell, with a search for lower electronic states, in our DFT code (480 atoms): 604 s on 16 vCPUs (AMD EPYC).", "a search of a defect's sites and shapes, with the learned potential PET-MAD, 2 runs (480 atoms): 165 to 337 s each on 16 vCPUs (AMD EPYC, Intel Xeon).", "r²SCAN relaxation of the defect in the dipole's cell, with a search for lower electronic states, in our DFT code, 16 runs (480 atoms): 19 to 67 s each on one H100.", "relaxations with a learned potential, and not DFT, 8 runs (480 atoms): 3 to 17 s each on one shared H100.", "r²SCAN relaxation of the host after the guest has left, in the dipole's cell, with a search for lower electronic states, in our DFT code (480 atoms): 22 s on one H100.", "HSE06 single point of the defect in the dipole's cell, with a search for lower electronic states, in our DFT code, 3 runs (480 atoms): 24 to 28 s each on one H100.", "HSE06 single point of the host alone in the dipole's cell, with a search for lower electronic states, in our DFT code (480 atoms): 24 s on one H200.", "r²SCAN relaxation of carriers that the clean core traps, in the dipole's cell, with a search for lower electronic states, in our DFT code, 13 runs (480 atoms): 650 to 3,974 s each on 16 vCPUs (AMD EPYC, Intel Xeon).", "HSE06 single point of carriers that the clean core traps, in the dipole's cell, with a search for lower electronic states, in our DFT code, 2 runs (480 atoms): 26 to 27 s each on one H200.", "HSE06 single point of carriers that the clean core traps, in the dipole's cell, with a search for lower electronic states, in our DFT code, 4 runs (480 atoms): 965 to 1,802 s each on 16 vCPUs (AMD EPYC, AMD EPYC 9755, Intel Xeon).", "r²SCAN relaxation of the host after the guest has left, in the dipole's cell, with a search for lower electronic states, in our DFT code (480 atoms): 831 s on 16 vCPUs (Intel Xeon).", "dielectric-dependent r²SCAN hybrid single point of the defect in the dipole's cell, with a search for lower electronic states, in our DFT code (480 atoms): 30 s on one H100.", "dielectric-dependent r²SCAN hybrid single point of the host alone in the dipole's cell, with a search for lower electronic states, in our DFT code (480 atoms): 31 s on one H200.", "r²SCAN relaxation of the host alone in the perfect supercell, with a search for lower electronic states, in our DFT code (480 atoms): 204 s on 16 vCPUs (AMD EPYC).", "r²SCAN relaxation of the defect in the perfect supercell, with a search for lower electronic states, in our DFT code, 13 runs (480 atoms): 15 to 23 s each on one H100.", "HSE06 single point of the defect in the perfect supercell, with a search for lower electronic states, in our DFT code, 3 runs (480 atoms): 23 to 30 s each on one H100.", "HSE06 single point of the host alone in the perfect supercell, with a search for lower electronic states, in our DFT code (480 atoms): 27 s on one H100.", "dielectric-dependent r²SCAN hybrid single point of the defect in the perfect supercell, with a search for lower electronic states, in our DFT code (480 atoms): 30 s on one H100.", "dielectric-dependent r²SCAN hybrid single point of the host alone in the perfect supercell, with a search for lower electronic states, in our DFT code (480 atoms): 33 s on one H100."]}